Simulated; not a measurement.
{"formula": "Zn3BeO4", "space_group": "Pmn2_1", "property": "point defect", "of": {"defect": "Al on Zn's site", "site": ["Zn", "4b", 0.2476, 0.3283, 0.4979]}, "method": {"name": "DD-RSH-CAM supercell at one k-point, with the atoms held where r²SCAN left them after a search in PBEsol, and corrected for its size", "program": "VASP 6.6.1, with our DFT code for the band gap and the permittivities, and pydefect 0.10.1 for the correction", "known_error": "Seventeen donors' levels were 0.19 eV from measured ones on average, but the six deeper than 0.1 eV were 0.4 off and the worst 1.7."}, "notes": ["Charges from +1 to −1 were calculated, in a supercell of 64 atoms whose images lie 9.6 Å apart. There, at one mean-value k-point, away from Γ, VASP relaxed twelve defect structures with PBEsol, and then, with r²SCAN, the best at each charge that the defect held. A relaxation stops, often at its first step in the second functional, once it is predicted to gain under 4 meV more in the first or 8 meV in the second, and that gain is counted. One that runs out of steps may have up to 50 meV left. The size correction (after Kumagai and Oba) uses a static permittivity of 8.3 to 9.0 by axis. Of two sites it is on the one that is lowest at a charge of +1, by 0.13 eV in PBEsol. Its other charges were started only there, and on another site its levels may differ.", "Only the nearest neighbours are listed, so longer bonds may be left out.", "The remaining notes are on the crystal's structure and ground state.", "The gap of an oxide of Zn, Cd, In or tetravalent Sn in r²SCAN is often half the real one."], "caution": "Some of these results are doubtful; see the notes after them.", "values": {"host_band_gap_eV": 5.08, "stable_charges": [1, 0], "transition_levels": [{"charges": "+1/0", "above_valence_band_eV": 5.02, "below_conduction_band_eV": 0.06, "kind": "shallow donor"}]}, "structure": {"cell": {"a": 6.163, "b": 5.35, "c": 5.011}, "sites": [["Zn", "2a", 0, 0.1536, 0], ["Zn", "4b", 0.2476, 0.3283, 0.4979], ["Be", "2a", 0, 0.8273, 0.4966], ["O", "2a", 0, 0.1199, 0.6066], ["O", "2a", 0, 0.8229, 0.1689], ["O", "4b", 0.2231, 0.6817, 0.6047]], "relaxed_in": "r²SCAN", "starting_structure": "a calculated one from the Alexandria database"}, "ground_state": {"method": "r²SCAN", "program": "our DFT code", "energy_above_hull_meV_per_atom": 23, "magnetic_order": "none"}, "notes_on_the_results": {"notes": ["VASP then ran DD-RSH-CAM on two of the defect's structures and on the perfect cell, with the atoms held. Those are the states that were stable in r²SCAN or might become so, and the hybrid hasn't tested any other charge. The valence-band top is the perfect cell's highest level, moved by r²SCAN's step from its k-point to the true top, and the gap of 5.1 eV is DD-RSH-CAM's by our DFT code. DD-RSH-CAM's share of exact exchange falls from 100% at short range to 26% at long range, which is the inverse of the crystal's electronic permittivity, and is half way between at 0.3 Å.", "As the Fermi level rises through the gap, the defect's charge goes from +1 to 0. (+1/0) is shallow: no deeper state of its electron was found, and a hydrogen-like model with a calculated band mass of 0.3 free-electron masses binds it by roughly 0.055 eV. No negative state was found to be stable in the gap.", "Counting from the valence-band top, the study from r²SCAN's energies, in HSE06's gap of 3.5 eV, has (+1/0) shallow, about 0.055 eV from the conduction-band bottom by a hydrogen-like model.", "At a charge of +1, it has 4 O at 1.79 Å, where Zn had 4 O at 1.95 to 1.98 Å.", "In DD-RSH-CAM some of the charge is in a band at a charge of 0, so that state is left out.", "At a charge of −1 the extra electrons spread widely from each of the search's usual starting structures that settled in PBEsol, whose conduction band lies too low. So four distorted starting structures were relaxed again at a k-point where that band lies 0.91 eV higher. The lowest structure that kept those electrons localised was relaxed in r²SCAN at the usual k-point, but gave no such state there. A DX centre isn't ruled out.", "These further numbers aren't settled. A state at a charge of 0 isn't counted, since some of the charge is in a band. If it is counted, then by DD-RSH-CAM's own states, at +1 and 0, (+1/0) lies 0.22 eV inside the conduction band. The energy of so spread an electron depends on the cell. At its one k-point, the perfect crystal's lowest empty level lies 1.02 eV above the conduction-band bottom, and the electron gains up to 0.53 eV by exchange with itself.", "A shallow level's depth isn't the hybrid's own, since the model takes its mass and permittivity from the study in r²SCAN. In our tests on nine oxides of Zn, Cd or main-group metals, DD-RSH-CAM's gap was always wider than the measured one, by 0.7 eV on average. So this gap may be too wide, and levels may lie nearer one edge or both than is given.", "The remaining notes are on the crystal's structure and ground state.", "Learned potentials relaxed some other structures of this formula and put them higher, and DFT didn't calculate them, so one may still be lower."]}, "run_times": {"this_property": ["Our DFT code, r²SCAN DFPT permittivity and Born charges with their ground state (16 atoms, 96 k-points, further k-points of its own for the field's response): 24 s on 16 vCPUs (AMD EPYC).", "Our DFT code, RPA@r²SCAN dielectric matrix at one q-point with its ground state (16 atoms, 4 k-points, 689 empty bands, 150 eV screening cutoff): 19 s on 16 vCPUs (AMD EPYC).", "Our DFT code, DD-RSH-CAM single point (16 atoms, 64 k-points): 60 s on 16 vCPUs (AMD EPYC).", "Our DFT code, r²SCAN single point (16 atoms, 72 k-points): 12 s on 4 vCPUs (AMD EPYC).", "Our DFT code, HSE06 single point (16 atoms, 64 k-points): 37 s on 16 vCPUs (AMD EPYC).", "Our DFT code, r²SCAN single point with band energies (16 atoms, 108 k-points, bands at 4 k-points): 17 s on 4 vCPUs (AMD EPYC).", "Our DFT code, r²SCAN DFPT Γ-point phonons, permittivity and Born charges with their ground state (16 atoms, 96 k-points, further k-points of its own for the field's response): 62 s on 16 vCPUs (AMD EPYC).", "pydefect, finite-size charge corrections, 13 runs: 2 to 3 s each on 4 vCPUs (AMD EPYC), summing to 28 s.", "Its runs, timed or not, include those on the perfect crystal, and the semilocal search for the defect's structures."]}}